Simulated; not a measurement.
{"formula": "SrIrF6", "space_group": "C2/m", "property": "Mössbauer parameters", "of": {"nucleus": "193Ir"}, "method": {"name": "r²SCAN", "program": "dft", "known_error": "These runs use the DFT code's usual PAW data, as the ground state did."}, "notes": ["The hyperfine field rests on the calculated magnetic order, leaves out its orbital and dipolar parts, which can be as large, and isn't given as a value. It has hardly been tested at this nucleus, and may be several times off.", "Spin–orbit coupling is left out, which can move the gradients at and beside Ir. In our tests it moved some heavy elements' by next to nothing, and Bi's in Bi₂Se₃ by over half.", "The gradients are those of the magnetic state, whose order, uneven filling of the orbitals or slight distortion can give a site a gradient or an asymmetry that the structure's symmetry forbids.", "The gradient at Ir depends on how its open d shell is filled, which spin–orbit coupling, left out here, can change. In our tests on four salts of Fe with nearly degenerate d orbitals, the splittings were mostly 1.6 to 3 times too large.", "The remaining notes are on the crystal's structure and ground state.", "The magnetic orders were compared without spin–orbit coupling, which is strong on Ir, and can change which is lowest.", "r²SCAN can choose the wrong magnetic order, or give one to a crystal that really has none."], "caution": "The crystal's structure or ground state is in some doubt; see the notes after the results.", "structure": {"cell": {"a": 6.4, "b": 7.351, "c": 4.628, "beta": 101.79}, "sites": [["Sr", "2a", 0, 0, 0], ["Ir", "2d", 0, 0.5, 0.5], ["F", "4i", 0.204, 0, 0.5648], ["F", "8j", 0.1143, 0.321, 0.7926]], "relaxed_in": "r²SCAN", "starting_structure": "a guess, made by putting other elements into another crystal's structure, and relaxing or resizing it with learned potentials"}, "values": {"sites": {"Ir": {"isomer_shift_mm_per_s": -1.54, "quadrupole_splitting_mm_per_s": -6.15, "Vzz_1e21_V_per_m2": -39.8, "asymmetry": 0.05, "Vzz_axis": "along a (towards a neighbouring F)", "contact_hyperfine_field_T": null}}}, "ground_state": {"method": "r²SCAN", "program": "dft", "energy_above_hull_meV_per_atom": 6, "magnetic_order": "ferromagnetic", "kind_of_order_is_decided_in_this_method": false}, "notes_on_the_results": {"notes": ["The parameters are for atoms at rest. Velocities are for the γ ray of 73 keV. The splitting has the sign of eQVzz, for the ground level's tabulated quadrupole moment Q of +751 mb (Stone, IAEA, INDC(NDS)-0833, 2021).", "At Ir the calculation gives a contact hyperfine field of −42.2 T, counted as positive along the crystal's net spin moment.", "By Löwdin's projections in the DFT code, Ir's d orbitals hold 6.72 electrons, and dxy + dx²−y² − (dxz + dyz)/2 − dz² is −0.55, with z along the axis of Vzz. These counts move charge from anions to cations, so they compare only between sites with like neighbours, and to about 0.03 electron. A positive imbalance makes Vzz more positive, but uneven p orbitals, which aren't counted, often outweigh it.", "The isomer shift is against Ir metal, from the density at the nucleus by a straight line that is fitted to the measured shifts of 7 sites. So few sites make the known error itself unsure, and five of them are complex ions, which we calculated in salts of our own choice.", "The remaining notes are on the crystal's structure and ground state.", "The crystal's relaxation began in space group R-3m with 8 atoms in the primitive cell, and didn't keep that symmetry.", "The crystal lies 6 meV per atom above another structure of this formula, one built by analogy with a form of BaIrF₆, in space group P-1.", "The magnetic order is undecided, since the lowest states are too close to rank with confidence.", "Without a U, the gap in r²SCAN of a compound with moments on an open d shell can be several times too narrow.", "We don't give the band gap with spin–orbit coupling, which is in doubt."]}, "run_times": {"this_property": ["r²SCAN single point with electric field gradients (8 atoms, 392 k-points, spin-polarised): 83 s on 4 vCPUs (Intel Xeon).", "r²SCAN single point (8 atoms, 392 k-points, spin-polarised): 30 s on 16 vCPUs (AMD EPYC).", "Together these used 14 vCPU-minutes."]}}